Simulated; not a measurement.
{"formula": "Tl2ZrS3", "space_group": "P2_1/m", "property": "electric field gradients and quadrupole couplings", "method": {"name": "r²SCAN+rVV10", "program": "dft", "known_error": "In our tests on 74 crystals, 83 quadrupole couplings of various elements lay typically 10% from the measured ones, and within 25% four times in five, though small ones can be far off."}, "notes": ["The gradients are for atoms at rest. Vzz is the tensor's principal value of largest size. A coupling is the size of eQVzz/h, for the isotope's tabulated quadrupole moment Q (Stone, IAEA, INDC(NDS)-0833, 2021). A site's number counts its element's sites in the structure's order.", "Spin–orbit coupling is left out, which can move the gradients at and beside Tl. In our tests it moved some heavy elements' by next to nothing, and Bi's in Bi₂Se₃ by over half.", "We haven't compared a gradient at Tl1 and Tl2 with measurement, so the known error doesn't cover it.", "The remaining notes are on the crystal's structure and ground state.", "Without spin–orbit coupling, a narrow gap in r²SCAN+rVV10 of a compound of Sb, Te, Hg or Tl can be too wide as well as too narrow."], "caution": "Some of these results are doubtful; see the notes after them.", "values": {"sites": {"Tl1": {"Vzz_1e21_V_per_m2": -12.2, "asymmetry": 0.32}, "Tl2": {"Vzz_1e21_V_per_m2": -9.15, "asymmetry": 0.41}, "Zr": {"Vzz_1e21_V_per_m2": -1.49, "asymmetry": 0.95, "isotope": "91Zr", "quadrupole_coupling_size_MHz": 6.33, "highest_NQR_line_MHz": 1.69}, "S1": {"Vzz_1e21_V_per_m2": 3.76, "asymmetry": 0.82, "Vzz_axis": "at 89° to its shortest bond (to Zr)", "isotope": "33S", "quadrupole_coupling_size_MHz": 6.3, "highest_NQR_line_MHz": 3.49}, "S2": {"Vzz_1e21_V_per_m2": 1.78, "asymmetry": 0.09, "Vzz_axis": "at 82° to its shortest bond (to Zr)", "isotope": "33S", "quadrupole_coupling_size_MHz": 2.99, "highest_NQR_line_MHz": 1.5}, "S3": {"Vzz_1e21_V_per_m2": -1.02, "asymmetry": 0.71, "Vzz_axis": "at 56° to its shortest bond (to Zr)", "isotope": "33S", "quadrupole_coupling_size_MHz": 1.72, "highest_NQR_line_MHz": 0.927}}}, "structure": {"cell": {"a": 7.897, "b": 3.77, "c": 10.273, "beta": 97.35}, "sites": [["Tl", "2e", 0.0628, 0.25, 0.1609], ["Tl", "2e", 0.7508, 0.25, 0.5032], ["Zr", "2e", 0.4118, 0.25, 0.8353], ["S", "2e", 0.1358, 0.25, 0.6916], ["S", "2e", 0.456, 0.25, 0.2873], ["S", "2e", 0.6896, 0.25, 0.0154]], "relaxed_in": "r²SCAN+rVV10", "starting_structure": "a measured one from the Crystallography Open Database"}, "ground_state": {"method": "r²SCAN+rVV10", "program": "dft", "energy_above_hull_meV_per_atom": 0, "magnetic_order": "none"}, "notes_on_the_results": {"notes": ["By Löwdin's projections, S1's p orbital along the axis of Vzz holds 1.48 electrons, and the two across it 1.57 each on average; S2's p orbital along the axis of Vzz holds 1.54 electrons, and the two across it 1.57 each on average; S3's p orbital along the axis of Vzz holds 1.59 electrons, and the two across it 1.57 each on average. These counts move charge from anions to cations, so they compare only between sites with like neighbours, and to about 0.03 electron. In our tests an imbalance of under 0.2 electron followed the gradient poorly.", "Where the asymmetry is near 1, Vzz's sign and axis say little."]}, "run_times": {"this_property": ["r²SCAN+rVV10 single point with electric field gradients (12 atoms, 120 k-points): 8 s on 16 vCPUs (AMD EPYC).", "r²SCAN+rVV10 single point (12 atoms, 120 k-points): 10 s on 16 vCPUs (AMD EPYC).", "Together these used 4.8 vCPU-minutes."]}}